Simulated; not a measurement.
{"formula": "Y2Au5F21", "space_group": "P2/c", "property": "band gap", "method": {"name": "HSE06, without phonons or spin–orbit coupling, but for the values that name the coupling", "program": "dft", "known_error": "In our one test on a compound with trivalent Cu, Ag or Au, the mixed-valent AgO, HSE06's gap was a few tenths of an eV narrower than the measured one, though it often overstates other metals' gaps between d levels."}, "notes": ["If this gap lies between the filled and the empty d levels of Au, excitations within that shell can absorb light far below it.", "The change that spin–orbit coupling makes to the gap is from HSE06 made self-consistent with it.", "HSE06's band edges weren't searched for again with the coupling, so its gap with that may really be narrower.", "Coordinates of k are in the reciprocal axes of the conventional cell."], "caution": "The crystal's structure or ground state is in some doubt; see the notes after the results.", "structure": {"cell": {"a": 9.006, "b": 7.952, "c": 14.763, "beta": 126.43}, "sites": [["Y", "4g", 0.3137, 0.3296, 0.4983], ["Au", "2e", 0, 0.9738, 0.25], ["Au", "4g", 0.1931, 0.4387, 0.7072], ["Au", "4g", 0.3728, 0.1736, 0.0976], ["F", "2b", 0.5, 0.5, 0], ["F", "4g", 0.0342, 0.46, 0.416], ["F", "4g", 0.101, 0.1983, 0.8619], ["F", "4g", 0.1028, 0.1422, 0.369], ["F", "4g", 0.1939, 0.2953, 0.6018], ["F", "4g", 0.1922, 0.4145, 0.311], ["F", "4g", 0.2437, 0.1636, 0.1628], ["F", "4g", 0.3608, 0.417, 0.1056], ["F", "4g", 0.3789, 0.0681, 0.5913], ["F", "4g", 0.4135, 0.3198, 0.8224], ["F", "4g", 0.4826, 0.1739, 0.4621]], "relaxed_in": "r²SCAN", "starting_structure": "a measured one from the Crystallography Open Database"}, "values": {"band_gap_eV": 4.15, "gap_type": "indirect, but nearly direct", "valence_top_at": "zone-boundary point k = (0.5, 0, 0)", "conduction_bottom_at": "Γ", "least_direct_gap_eV": 4.16, "least_direct_gap_at": "Γ", "band_gap_with_spin_orbit_eV": 4.03, "gap_type_with_spin_orbit": "indirect", "least_direct_gap_with_spin_orbit_eV": 4.08}, "ground_state": {"method": "r²SCAN", "program": "dft", "energy_above_hull_meV_per_atom": 0, "band_gap_eV": 2.47, "band_gap_with_spin_orbit_eV": 2.33, "magnetic_order": "none"}, "notes_on_the_results": {"notes": ["In hindsight, the test on AgO probably shows no error of HSE06's.", "The remaining notes are on the crystal's structure and ground state.", "The ground state's band edges weren't searched for again with spin–orbit coupling, so its gap with that may be too wide."]}, "run_times": {"this_property": ["HSE06 single point with band energies, 2 runs (56 atoms): 58 s (8 k-points, bands at 1 k-point) and 1.9 min (12 k-points, bands at 6 k-points) on 32 vCPUs (AMD EPYC).", "HSE06+SOC single point with band energies (56 atoms, 8 k-points, bands at 1 k-point): 47 min on 8 vCPUs (Intel Xeon).", "Together these used 7.8 vCPU-hours."]}}